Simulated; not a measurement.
{"formula": "BaSr2Si3O9", "space_group": "P-1", "property": "Seebeck coefficient against doping and temperature", "of": {"carriers": "electrons"}, "method": {"name": "Boltzmann equation at a constant relaxation time, on r²SCAN's bands with spin–orbit coupling", "program": "The DFT code and BoltzTraP2 26.3.1", "known_error": "In our only tests with gaps over 1 eV in r²SCAN, on three oxides and TiCoSb, whose gaps reach 2.2 eV, it fell short of all 14 measured coefficients, typically by a third. Our checks add no k-points between the lines that a note describes, so a value can occasionally be off by several times what they show, above all where many bands cross near an edge, as in a supercell."}, "notes": ["Each mass is that of one parabolic band with as many electrons and the same conductivity or Seebeck coefficient.", "The values without an axis are for grains of all orientations side by side. In so low a symmetry the axes are the conductivity's principal ones, which are found anew at each doping and temperature.", "While one sign of carrier conducts, the coefficient depends on how the relaxation time changes with energy, and not on its length. The second set of values has scattering in proportion to the density of states, which in doped crystals missed measurements by more, nearly always falling short, and sometimes had the wrong sign.", "The highest power factor is sought among the dopings of 10¹⁷ to 10²¹ per cm³ that give the coefficient the carriers' own sign, and leave the Fermi level within 0.5 eV of the gap.", "Doping only moves the Fermi level in the static crystal's bands, which is crude at 10²¹ per cm³. Phonon drag and polarons are left out, and whether the crystal can be so doped or so heated isn't calculated.", "The remaining notes are on the crystal's structure and ground state.", "The gap in r²SCAN is typically 20 to 30% too narrow, by our tests."], "caution": "Some of these results are doubtful; see the notes after them.", "values": {"net_doping_per_cm3": [1e+18, 1e+19, 1e+20, 1e+21], "seebeck_coefficient_microvolt_per_K": {"300 K": [-391, -202, -63, null], "600 K": [-481, -286, -115, null], "900 K": [-534, -338, -156, null]}, "seebeck_coefficient_with_scattering_by_density_of_states_microvolt_per_K": {"300 K": [-346, -161, -39, null], "600 K": [-434, -240, -79, null], "900 K": [-484, -288, -112, null]}, "seebeck_coefficient_by_axis_microvolt_per_K": {"best conducting": {"300 K": [-392, -202, -63, null], "600 K": [-482, -287, -116, null], "900 K": [-536, -340, -158, null]}, "second": {"300 K": [-391, -201, -62, null], "600 K": [-481, -286, -115, null], "900 K": [-534, -337, -154, null]}, "third": {"300 K": [-391, -201, -62, null], "600 K": [-481, -286, -115, null], "900 K": [-533, -337, -154, null]}}, "conductivity_over_relaxation_time_1e18_per_ohm_m_s": {"300 K": [0.061, 0.61, 5.8, null], "600 K": [0.059, 0.59, 5.7, null], "900 K": [0.057, 0.57, 5.5, null]}, "conductivity_over_relaxation_time_by_axis_1e18_per_ohm_m_s": {"best conducting": {"300 K": [0.066, 0.66, 6.3, null], "600 K": [0.065, 0.64, 6.2, null], "900 K": [0.063, 0.63, 6.1, null]}, "second": {"300 K": [0.06, 0.59, 5.6, null], "600 K": [0.058, 0.57, 5.5, null], "900 K": [0.056, 0.55, 5.3, null]}, "third": {"300 K": [0.058, 0.58, 5.5, null], "600 K": [0.056, 0.56, 5.3, null], "900 K": [0.054, 0.54, 5.2, null]}}, "fermi_level_above_the_conduction_band_bottom_eV": {"300 K": [-0.05, 0.02, 0.17, null], "600 K": [-0.16, -0.03, 0.15, null], "900 K": [-0.29, -0.11, 0.13, null]}, "conductivity_mass_in_electron_masses": {"300 K": [0.46, 0.46, 0.49, null], "600 K": [0.47, 0.48, 0.5, null], "900 K": [0.49, 0.49, 0.51, null]}, "seebeck_mass_in_electron_masses": {"300 K": [0.45, 0.45, 0.46, null], "600 K": [0.46, 0.46, 0.46, null], "900 K": [0.46, 0.46, 0.46, null]}, "highest_power_factor_over_relaxation_time_1e10_W_per_m_K2_s": {"300 K": 2.8, "600 K": 7.7, "900 K": 13}, "doping_at_that_power_factor_per_cm3": {"300 K": 3e+19, "600 K": 7e+19, "900 K": 1e+20}, "seebeck_coefficient_at_that_power_factor_microvolt_per_K": {"300 K": -133, "600 K": -134, "900 K": -140}, "gap_of_these_bands_eV": 5.23}, "structure": {"cell": {"a": 6.93, "b": 6.949, "c": 9.882, "alpha": 82.87, "beta": 69.8, "gamma": 77.03}, "sites": [["Ba", "2i", 0.1932, 0.0617, 0.1529], ["Sr", "2i", 0.2548, 0.736, 0.5019], ["Sr", "2i", 0.4307, 0.571, 0.831], ["Si", "2i", 0.013, 0.5597, 0.2025], ["Si", "2i", 0.2233, 0.2293, 0.5238], ["Si", "2i", 0.3415, 0.1058, 0.7853], ["O", "2i", 0.0029, 0.3526, 0.6421], ["O", "2i", 0.109, 0.2431, 0.8734], ["O", "2i", 0.1147, 0.6173, 0.761], ["O", "2i", 0.1532, 0.1209, 0.4207], ["O", "2i", 0.2496, 0.4932, 0.1012], ["O", "2i", 0.3081, 0.0535, 0.6361], ["O", "2i", 0.3824, 0.9149, 0.8875], ["O", "2i", 0.3903, 0.3684, 0.4488], ["O", "2i", 0.4764, 0.7708, 0.2482]], "relaxed_in": "r²SCAN", "starting_structure": "a guess, made by putting other elements into another crystal's structure, and relaxing or resizing it with learned potentials"}, "ground_state": {"method": "r²SCAN", "program": "dft", "energy_above_hull_meV_per_atom": 2, "magnetic_order": "none"}, "notes_on_the_results": {"notes": ["The bands have a gap of 5.23 eV, against a gap of 5.23 eV without spin–orbit coupling.", "Within 0.3 eV of their bottom, the conduction bands have minima at Γ (one valley).", "The sums count the calculated bands' states within 1.2 eV of the band edges, with BoltzTraP2's limit on the Fermi function's argument (fd._FD_XMAX) set to 60. For the second set, our script finds the mean squared velocity at each energy in bins of 0.005 meV, on up to eight randomly shifted k-meshes.", "BoltzTraP2 interpolated the bands from 1,579 k-points that symmetry leaves distinct, and misses further points near the edges by about 1 meV. The crystal's lattice planes lie up to 9.3 Å apart, so each k-point near a band edge was put on a line of 16 across the zone, at right angles to those planes. As a check, the sums were repeated with lines of half as many, and with a Fourier series that is smoother from one line to the next, each time with other random shifts. That changes the given tables of Seebeck coefficients and conductivities by 1% or less, with a coefficient's size taken as at least 86 μV/K and at most 500.", "A null Seebeck coefficient at one doping is where the Fermi level would lie over 0.5 eV beyond the gap, which wasn't calculated."]}, "run_times": {"this_property": ["r²SCAN+SOC single point with band energies, 4 runs (30 atoms, 24 k-points): from 43 s (bands at 58 k-points) to 96 s (bands at 112 k-points) on 16 vCPUs (AMD EPYC), summing to 4.6 min.", "r²SCAN+SOC single point with band energies, 7 runs (30 atoms, 24 k-points): from 2.4 min to 13 min (both of those: bands at 183 k-points) on 16 vCPUs (Intel Xeon), summing to 33 min.", "BoltzTraP2, band interpolation and Boltzmann transport, 3 runs (30 atoms, 18 bands): from 25 s (791 irreducible k-points) to 38 s (1,579 irreducible k-points) on 4 vCPUs (AMD EPYC), summing to 99 s.", "BoltzTraP2, band interpolation and search for valleys (30 atoms, 18 bands, 303 irreducible k-points): 3 s on 4 vCPUs (Intel Xeon).", "Together these used 10 vCPU-hours."]}}